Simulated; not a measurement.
{"formula": "Fe2Co", "space_group": "P4/mmm", "property": "electric field gradients and quadrupole couplings", "method": {"name": "r²SCAN", "program": "dft", "known_error": "In our tests on 74 crystals, none a known magnet or with a U, 83 quadrupole couplings lay typically 10% from the measured ones, but small ones can be far off, and in four salts with nearly degenerate d orbitals Fe's Mössbauer splittings were mostly 1.6 to 3 times too large."}, "notes": ["The gradients are for atoms at rest. Vzz is the tensor's principal value of largest size. A coupling is the size of eQVzz/h, for the isotope's tabulated quadrupole moment Q (Stone, IAEA, INDC(NDS)-0833, 2021). A site's number counts its element's sites in the structure's order.", "The gradients are those of the magnetic state, whose order, uneven filling of the orbitals or slight distortion can give a site a gradient or an asymmetry that the structure's symmetry forbids. Where it makes a site's atoms differ, the largest is given. An NQR line leaves out the hyperfine field of that order, which would split it.", "The remaining notes are on the crystal's structure and ground state.", "r²SCAN puts the magnetic metals Cr, Fe and Co too low in energy beside many of their compounds, so one that has been made can seem unstable, most of all where that element is among its competing phases.", "r²SCAN can give a metal moments that are too large, or that the real one lacks, and can choose the wrong order."], "caution": "Some of these results are doubtful; see the notes after them.", "structure": {"cell": {"a": 2.834, "c": 8.585}, "sites": [["Fe", "1a", 0, 0, 0], ["Fe", "1d", 0.5, 0.5, 0.5], ["Fe", "2g", 0, 0, 0.3295], ["Co", "2h", 0.5, 0.5, 0.1644]], "relaxed_in": "r²SCAN", "starting_structure": "a calculated one from the Alexandria database"}, "values": {"sites": {"Fe1": {"Vzz_1e21_V_per_m2": 0.09, "asymmetry": 0.0}, "Fe2": {"Vzz_1e21_V_per_m2": 1.03, "asymmetry": 0.0}, "Fe3": {"Vzz_1e21_V_per_m2": 0.06, "asymmetry": 0.0}, "Co": {"Vzz_1e21_V_per_m2": -0.3, "asymmetry": 0.0, "Vzz_axis": "along c", "isotope": "59Co", "quadrupole_coupling_size_MHz": 3.04, "highest_NQR_line_MHz": 0.652}}}, "ground_state": {"method": "r²SCAN", "program": "dft", "energy_above_hull_meV_per_atom": 1, "magnetic_order": "ferromagnetic"}, "notes_on_the_results": {"notes": ["By Löwdin's projections, Co's d orbitals hold 7.78 electrons, and dxy + dx²−y² − (dxz + dyz)/2 − dz² is −0.01, with z along the axis of Vzz. These counts move charge from anions to cations, so they compare only between sites with like neighbours, and to about 0.03 electron. A positive imbalance makes Vzz more positive, but uneven p orbitals, which aren't counted, often outweigh it.", "At Fe1, Fe2 and Fe3, a coarser mesh of k-points may change the gradient by up to a quarter, or by 0.04 × 10²¹ V/m² where it is small."]}, "run_times": {"this_property": ["r²SCAN single point with electric field gradients, 2 runs (6 atoms, spin-polarised): 40 s (2,560 k-points) and 55 s (5,600 k-points) on 16 vCPUs (Intel Xeon).", "r²SCAN single point (6 atoms, 1,152 k-points, spin-polarised): 3.9 min on 4 vCPUs (Intel Xeon).", "Together these used 41 vCPU-minutes."]}}